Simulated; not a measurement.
{"formula": "Ba2Cu2FeF12", "space_group": "P-1", "property": "Bader charges", "method": {"name": "r²SCAN+U (U = 3 eV on Cu and 2.5 eV on Fe), with Bader's analysis of the density", "program": "our DFT code", "known_error": "In our tests on over 100 crystals, our DFT code's and VASP's mean charges of an element differed by 0.01 e in the median, and by about 0.3 e at most, in perchlorates, where our DFT code's match a calculation with all the electrons."}, "notes": ["A Bader charge is not an oxidation state: in a salt it's usually smaller, and in an alloy it also counts how the atoms share the space.", "Our own script averages the atoms' charges, and gives any maximum of the density on a bond between two like atoms of a non-metal or metalloid to those atoms.", "The remaining notes are on the crystal's structure and ground state.", "In our tests on five chlorides and bromides, the gap in r²SCAN with a U was up to 1.5 eV too narrow. We have tested no fluoride, whose gap may be several eV too narrow.", "r²SCAN+U can choose the wrong magnetic order, or give one to a crystal that really has none.", "Where Cu is beyond divalent, the gap and the moments can be false: r²SCAN with a U gave both to LaCuO₃, whose films are paramagnetic metals (Wang et al., arXiv:2504.07369, 2025)."], "caution": "The crystal's structure or ground state is in some doubt; see the notes after the results.", "structure": {"cell": {"a": 5.314, "b": 6.878, "c": 7.366, "alpha": 64.56, "beta": 70.17, "gamma": 73.89}, "sites": [["Ba", "2i", 0.2093, 0.2943, 0.2664], ["Cu", "2i", 0.4402, 0.7245, 0.3353], ["Fe", "1a", 0, 0, 0], ["F", "2i", 0.0407, 0.7157, 0.0031], ["F", "2i", 0.0941, 0.8868, 0.266], ["F", "2i", 0.2554, 0.4666, 0.543], ["F", "2i", 0.3266, 0.8449, 0.5392], ["F", "2i", 0.3777, 0.0201, 0.8485], ["F", "2i", 0.4774, 0.3997, 0.8616]], "relaxed_in": "r²SCAN+U (U = 3 eV on Cu and 2.5 eV on Fe)", "starting_structure": "a guess, made by putting other elements into another crystal's structure, and relaxing or resizing it with learned potentials"}, "values": {"mean_charges_e": {"Ba": 1.77, "Cu": 1.6, "Fe": 2.15, "F": -0.74}, "mean_basin_volumes_Å3": {"Ba": 23.3, "Cu": 7.7, "Fe": 7.1, "F": 13.1}}, "ground_state": {"method": "r²SCAN+U", "program": "our DFT code", "energy_above_hull_meV_per_atom": 0, "magnetic_order": "antiferromagnetic", "kind_of_order_is_decided_in_this_method": false}, "notes_on_the_results": {"notes": ["The remaining notes are on the crystal's structure and ground state.", "The magnetic order is undecided, since the lowest states are too close to rank with confidence."]}, "run_times": {"this_property": ["Our DFT code, r²SCAN+U single point with Bader charges (34 atoms, 105 k-points, spin-polarised): 2.0 min on 16 vCPUs (AMD EPYC)."]}}